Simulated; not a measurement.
{"formula": "InSb2Se", "space_group": "P2_1/m", "property": "Mössbauer parameters", "of": {"nucleus": "121Sb"}, "method": {"name": "r²SCAN+rVV10", "program": "dft", "known_error": "In our tests its isomer shifts missed 16 measured ones by 0.5 mm/s on average, and its quadrupole couplings missed 83 measured ones of various elements, three of them Sb's, by 10% in the median."}, "notes": ["The parameters are for atoms at rest. Velocities are for the γ ray of 37.13 keV. The coupling is eQVzz, for the ground level's tabulated quadrupole moment Q of −543 mb (Stone, IAEA, INDC(NDS)-0833, 2021). A site's number counts its element's sites in the structure's order.", "The isomer shift is against InSb, from the density at the nucleus by a straight line that is fitted to the measured shifts of 16 sites. In our tests that line put InSb itself at +0.47 mm/s, and not at zero. How well it ranks similar crystals hasn't been tested.", "Spin–orbit coupling is left out, which can move the gradients at and beside In and Sb. In our tests it moved some heavy elements' by next to nothing, and Bi's in Bi₂Se₃ by over half."], "structure": {"cell": {"a": 6.293, "b": 4.081, "c": 9.205, "beta": 104.88}, "sites": [["In", "2e", 0.1354, 0.25, 0.3777], ["Sb", "2e", 0.4638, 0.25, 0.8871], ["Sb", "2e", 0.9169, 0.25, 0.8773], ["Se", "2e", 0.7203, 0.25, 0.4277]], "relaxed_in": "r²SCAN+rVV10", "starting_structure": "a calculated one from the Alexandria database"}, "values": {"sites": {"Sb1": {"isomer_shift_mm_per_s": -2.96, "quadrupole_coupling_mm_per_s": -3.54, "Vzz_1e21_V_per_m2": 8.07, "asymmetry": 0.62, "Vzz_axis": "at 72° to its shortest bond (to Sb)"}, "Sb2": {"isomer_shift_mm_per_s": -2.02, "quadrupole_coupling_mm_per_s": 2.77, "Vzz_1e21_V_per_m2": -6.32, "asymmetry": 0.42, "Vzz_axis": "at 53° to its shortest bond (to Sb)"}}, "mean_isomer_shift_mm_per_s": -2.49}, "ground_state": {"method": "r²SCAN+rVV10", "program": "dft", "energy_above_hull_meV_per_atom": 71, "magnetic_order": "none"}, "notes_on_the_results": {"notes": ["By Löwdin's projections, Sb1's valence shell holds 1.80 s and 3.10 p electrons, of which the p orbital along the axis of Vzz holds 0.98 electrons, and the two across it 1.06 each on average; Sb2's valence shell holds 1.69 s and 3.21 p electrons, of which the p orbital along the axis of Vzz holds 1.10 electrons, and the two across it 1.06 each on average. These counts move charge from anions to cations, so they compare only between sites with like neighbours, and to about 0.03 electron. In our tests an imbalance of under 0.2 electron followed the gradient poorly. In a few test crystals an s electron was worth about −19 mm/s of shift, and a p electron +1."]}, "run_times": {"this_property": ["r²SCAN+rVV10 single point with electric field gradients, 2 runs (8 atoms): 18 s (770 k-points) and 22 s (1,764 k-points) on 16 vCPUs (AMD EPYC).", "r²SCAN+rVV10 single point (8 atoms, 392 k-points): 17 s on 16 vCPUs (AMD EPYC).", "Together these used 15 vCPU-minutes."]}}